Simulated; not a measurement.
{"formula": "Cu3PS4", "space_group": "Pmn2_1", "property": "relaxed structure and ground state", "method": {"name": "PBE", "program": "VASP 6.6.1", "in_general": "The crystal is relaxed with density functional theory in VASP, a plane-wave PAW code, using PBE, a GGA functional, with spin. DFT starts from a learned potential's guess (PET-MAD or PET-OMat) where that lies near the starting structure, and from the starting structure too where the guess goes far. A few collinear magnetic orders are tried wherever a moment survives, and the relaxation keeps the starting symmetry unless such an order lowers it. All this is at 0 K, for perfectly ordered crystals, without zero-point energy, spin–orbit coupling, a Hubbard U or long-range dispersion forces. VASP gives the energies, forces and stresses, and our own optimiser moves the atoms and the cell, with the stress corrected for the finite cutoff."}, "structure": {"cell": {"a": 7.291, "b": 6.354, "c": 6.089}, "sites": [["Cu", "2a", 0, 0.1509, 0], ["Cu", "4b", 0.2473, 0.3248, 0.4918], ["P", "2a", 0, 0.8257, 0.5021], ["S", "2a", 0, 0.1358, 0.6224], ["S", "2a", 0, 0.8212, 0.1565], ["S", "4b", 0.2375, 0.6679, 0.6173]], "relaxed_in": "PBE", "starting_structure": "a measured one from the Crystallography Open Database", "before_relaxation": {"space_group": "Pmn2_1", "cell": {"a": 7.282, "b": 6.339, "c": 6.075}, "sites": [["Cu", "2a", 0, 0.1475, 0], ["Cu", "4b", 0.2456, 0.3216, 0.489], ["P", "2a", 0, 0.8234, 0.5016], ["S", "2a", 0, 0.1281, 0.6193], ["S", "2a", 0, 0.8175, 0.1601], ["S", "4b", 0.233, 0.668, 0.6119]]}}, "values": {"volume_Å3_per_atom": 17.63, "density_g_per_cm3": 4.12, "formation_energy_eV_per_atom": -0.278, "band_gap_eV": 0.95, "least_direct_gap_eV": 0.96, "magnetic_order": "none"}, "measured": ["Measured at an unlisted temperature: a = 7.282 Å, b = 6.339 Å and c = 6.075 Å (Zeitschrift für Kristallographie 217, 51, 2002; COD 8104123). The relaxed volume is 0.6% larger. In the measured cell, the relaxed fractional coordinates put every atom within 0.05 Å of its measured place."], "notes_on_the_results": {"notes": ["Relaxed Cu₃PS₄: space group Pmn2_1, 16 atoms in the primitive cell, 17.63 Å³ per atom, 4.12 g/cm³", "Neighbours: Cu1 has 4 S (2 at 2.30 and 2 at 2.35 Å) [CuS₄ tetrahedron]. Cu2 has 4 S (1 at 2.28, 1 at 2.29 and 2 at 2.31 Å) [CuS₄ tetrahedron, angles 105 to 114°]. P has 4 S (2 at 2.10 and 2 at 2.12 Å). S1 has 1 P at 2.10 Å and 3 Cu (1 at 2.30 and 2 at 2.31 Å). S2 has 1 P at 2.10 Å and 3 Cu (2 at 2.29 and 1 at 2.30 Å). S3 has 1 P at 2.12 Å and 3 Cu (1 at 2.28, 1 at 2.31 and 1 at 2.35 Å). The shortest Cu–Cu distance is 3.54 Å.", "Formation energy: −0.278 eV per atom, from fcc Cu (space group Fm-3m), black P (space group Cmce; measured enthalpies usually start from red P or else from white P, which lies higher) and orthorhombic S₈ (space group Fddd).", "Magnetism: no moments survive from a start with parallel spins.", "Band gap (PBE): 0.95 eV, indirect, from the zone-boundary point k = (0, 0.5, 0) to Γ. The least direct gap is 0.96 eV, at Γ. Here k is in the reciprocal axes of the conventional cell."]}, "run_times": {"this_calculation": ["VASP, PBE single point, 3 runs (16 atoms): from 40 s (72 k-points) to 92 s (96 k-points) on 32 vCPUs, summing to 2.9 min.", "The learned potential PET-OMat, finite-difference Hessian to precondition DFT's relaxation, 2 runs (16 atoms): 12 to 14 s each on 4 vCPUs.", "VASP, PBE relaxation, 2 runs (16 atoms, 2 steps): 50 s (3×3×3 k-mesh) and 61 s (36 k-points) on 32 vCPUs (AMD EPYC).", "VASP, PBE single point with band energies (16 atoms, 72 k-points, bands at 122 k-points): 1.8 min on 32 vCPUs (Intel Xeon).", "Together these used 3.5 vCPU-hours."]}}